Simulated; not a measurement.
{"property": "migration barrier, by several methods", "host": "ZnS", "host_structure": "zinc-blende", "defect": "interstitial Ru", "charge": 2, "unpaired_electrons": 0, "definition": "The highest point of the lowest path that was found on which the guest can travel without end in at least one direction, counted from the defect's lowest form (a form is a relaxed local minimum), at a fixed charge and spin. As for diffusion in equilibrium, the path needn't pass through that form, though a guest that starts there has to get out of it first. The guest may take a host atom's site while that atom stays beside it (within 3.3 Å for the lowest form, unless the path has a lower one, and about 4.7 Å on the way, or 0.3 Å more in the larger cell). It leaves out the energy to form the defect, and any trapping at others. That path is r²SCAN's, for travel in all three dimensions. A rough first look in r²SCAN tried the charges +4, +3, +2, +1 and 0. This one was taken as the lowest of those over part of the gap. It needn't be the stable one at a given Fermi level.", "in_every_method": "The structures are r²SCAN's, in fixed supercells on the host's r²SCAN lattice, and the other methods' values are at those. A method shares the doubts of those that it builds on. There is no zero-point, thermal or spin–orbit term, and the two functionals have no added dispersion term. The values are for supercells with no spin polarisation, and a state with opposite moments on two parts of the defect can be lower. A charged cell has a uniform background, and no correction, which would nearly cancel in a barrier.", "check_against_measurements": "Only the two functionals were set against measurements of anything like this defect. The search can miss a lower form or path, which no later method would mend, and a measured barrier can include trapping or be along a harder direction.", "methods": [{"method": "r²SCAN", "program": "dft", "how": "Plane-wave PAW DFT, on the host's r²SCAN lattice, with the supercell fixed and all atoms free. Forms were relaxed from many starts and joined by climbing-image elastic bands, in r²SCAN at 420 eV, in 64 sites with 2×2×2 k-points. The search then went on from its low forms and hops in 216 sites with one mean-value k-point. In all it took 236 relaxations and 153 bands in r²SCAN. r²SCAN's barrier is from single points on the deciding structures, at 520 eV with 2×2×2 k-points. Those runs were made earlier, and aren't among the times below.", "known_error": "It missed 10 loosely measured barriers of interstitials, most in nitrides, by 0.43 eV on average (at worst 1.15 too low).", "doubts": ["Some of these results are doubtful; see the notes after them."], "barrier_eV": 2.13, "notes_on_the_results": {"doubts": ["If the spin changes on the way, to 2 unpaired electrons, the barrier in r²SCAN in the smaller cell could be as low as 1.80 eV. The crossing between the spins wasn't calculated.", "If the spin changes on the way, to 4 unpaired electrons, the barrier in r²SCAN could be as low as 1.71 eV. The crossing between the spins wasn't calculated.", "If the spin changes on the way, to 4 unpaired electrons, the barrier in HSE06 could be as low as 1.87 eV. The crossing between the spins wasn't calculated. That was in the earlier runs, in which HSE06 also relaxed the structures."]}}, {"method": "HSE06", "program": "dft", "how": "r²SCAN's value, plus the change from r²SCAN to HSE06 in self-consistent single points, in 64 sites at 520 eV with 2×2×2 k-points.", "known_error": "With its own structures it did about as well as r²SCAN on those.", "barrier_eV": 2.46}, {"method": "RPA+ on r²SCAN's orbitals", "program": "dft", "how": "r²SCAN's value, plus the change from r²SCAN to exact exchange with random-phase correlation and a local short-range correction, evaluated once on r²SCAN's orbitals. That is for the whole cell of 64 sites at 500 eV, without the cores' correlation, at the one k-point (½, ½, 0).", "known_error": "It wasn't checked on this sort of defect, and was no nearer than r²SCAN to other guests' measured barriers. Another k-point moved its change by up to 0.24 eV in a test with a small gap, and by 0.03 or less in four others.", "barrier_eV": 2.54, "each_run_with_its_scf": ["13.2 minutes on 32 vCPUs, with 20 GiB", "15.5 minutes on 32 vCPUs, with 20 GiB"]}, {"method": "RPA+ on HSE06's orbitals", "program": "dft", "how": "HSE06's value, plus the change from HSE06 to exact exchange with random-phase correlation and a local short-range correction, evaluated once on HSE06's orbitals. That is for the whole cell of 64 sites at 500 eV, without the cores' correlation, at the one k-point (½, ½, 0).", "known_error": "It wasn't checked on this sort of defect, and was no nearer than r²SCAN to other guests' measured barriers. Other k-points moved its change by up to 0.05 eV in five hops in Si and Ge.", "barrier_eV": 2.58, "each_run_with_its_scf": ["19.4 minutes on 32 vCPUs, with 25 GiB", "26.1 minutes on 32 vCPUs, with 25 GiB"]}, {"method": "CCSD(T) embedded in RPA+", "program": "dft", "how": "The value in RPA+ on HSE06's orbitals, plus the change when coupled cluster with singles, doubles and perturbative triples replaces it for a region around the defect, in the same cell and at the same k-point. It keeps about 8 to 11 virtual natural orbitals for each occupied one, with an MP2 correction for more. The rest of the crystal stays in RPA+.", "known_error": "It wasn't checked on this sort of defect, and was no nearer than r²SCAN to other guests' measured barriers. A larger region or more virtual orbitals moved it by up to 0.03 eV in five simple closed-shell hops.", "why_null": "It wasn't run, since a region of whole shells, with all the nearest neighbours of the atoms that change, would have over about 48 occupied orbitals, the limit that was set for these machines' memory.", "barrier_eV": null}], "structures": {"about": "r²SCAN's places in the smaller cell, in Å, of the atoms near the change, at the minimum and then at the saddle, where like atoms are paired by nearness. The saddle needn't lie beside the minimum, so the arrows needn't show a single hop, and an atom's periodic image may be nearer to the guest than the place that is shown.", "unit_cell_ang": [[5.389, 0.0, 0.0], [0.0, 5.389, 0.0], [0.0, 0.0, 5.389]], "supercell_ang": [[0.0, -10.778, 0.0], [-10.778, 0.0, 0.0], [0.0, 0.0, -10.778]], "atoms": ["Ru 0.00 0.00 0.00 → -0.89 -1.01 0.87", "Zn -1.51 -1.51 1.51 → -1.80 -3.19 1.32", "S -2.78 -2.78 2.79 → -3.10 -3.05 3.09", "S -2.58 0.00 0.00 → -2.63 0.00 -0.06", "S 0.00 0.00 2.58 → 0.02 -0.03 2.65", "S 0.00 -2.58 0.00 → 0.18 -2.66 -0.19", "S -2.67 -5.39 0.00 → -2.66 -5.25 0.10", "S 2.58 0.00 0.00 → 2.75 0.06 -0.01", "S 0.00 0.00 -2.58 → 0.01 0.05 -2.76", "S 0.00 2.58 0.00 → 0.00 2.72 0.00", "Zn 1.51 -1.51 -1.51 → 1.48 -1.18 -1.49", "Zn -1.51 1.51 -1.51 → -1.29 1.39 -1.39", "Zn 1.51 1.51 1.52 → 1.36 1.36 1.31", "Zn -4.07 -4.07 1.33 → -4.37 -4.16 1.45", "Zn -1.36 -4.02 -1.37 → -1.37 -4.10 -1.52", "Zn -1.32 -4.07 4.08 → -1.39 -4.16 4.23", "S 0.00 -5.39 2.67 → -0.04 -5.33 2.70"]}, "run_times": ["r²SCAN single point, in the DFT code, 2 runs (65 atoms): 30 s each on 16 vCPUs (Intel Xeon).", "HSE06 single point, in the DFT code, 2 runs (65 atoms): 118 to 194 s each on 16 vCPUs (AMD EPYC).", "RPA+ single point on r²SCAN's orbitals, in the DFT code, 2 runs (65 atoms): 791 to 931 s each on 32 vCPUs (AMD EPYC).", "RPA+ single point on HSE06's orbitals, in the DFT code, 2 runs (65 atoms): 1,167 to 1,569 s each on 32 vCPUs (AMD EPYC, Intel Xeon)."]}